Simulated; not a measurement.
{"formula": "La4RuTe3", "space_group": "P2/c", "property": "Mössbauer parameters", "of": {"nucleus": "99Ru"}, "method": {"name": "r²SCAN+rVV10", "program": "dft", "known_error": "In our tests its isomer shifts missed 11 measured ones by 0.06 mm/s on average, of a range of 1.9."}, "notes": ["The parameters are for atoms at rest. Velocities are for the γ ray of 89.4 keV. The coupling is eQVzz, for the excited level's tabulated quadrupole moment Q of +231 mb (Stone, IAEA, INDC(NDS)-0833, 2021).", "The isomer shift is against Ru metal, from the density at the nucleus by a straight line that is fitted to the measured shifts of 11 sites. Four of those are complex ions, which we calculated in salts of our own choice. We haven't compared this nucleus's calculated couplings with measured ones.", "Spin–orbit coupling is left out, which can move the gradients at and beside Te. In our tests it moved some heavy elements' by next to nothing, and Bi's in Bi₂Se₃ by over half."], "values": {"sites": {"Ru": {"isomer_shift_mm_per_s": 0.47, "quadrupole_coupling_mm_per_s": -1.71, "Vzz_1e21_V_per_m2": -22.1, "asymmetry": 0.04, "Vzz_axis": "at 88° to its shortest bond (to La)"}}}, "structure": {"cell": {"a": 8.048, "b": 9.013, "c": 7.738, "beta": 110.48}, "sites": [["La", "4g", 0.2183, 0.1068, 0.4901], ["La", "4g", 0.2196, 0.3355, 0.9592], ["Ru", "2e", 0, 0.8644, 0.25], ["Te", "2e", 0, 0.3805, 0.25], ["Te", "2f", 0.5, 0.1236, 0.25], ["Te", "2f", 0.5, 0.6201, 0.25]], "relaxed_in": "r²SCAN+rVV10", "starting_structure": "a calculated one from the Alexandria database"}, "ground_state": {"method": "r²SCAN+rVV10", "program": "dft", "energy_above_hull_meV_per_atom": 17, "magnetic_order": "none"}, "notes_on_the_results": {"notes": ["By Löwdin's projections, Ru's d orbitals hold 7.50 electrons, and dxy + dx²−y² − (dxz + dyz)/2 − dz² is −0.08, with z along the axis of Vzz. These counts move charge from anions to cations, so they compare only between sites with like neighbours, and to about 0.03 electron. A positive imbalance makes Vzz more positive, but uneven p orbitals, which aren't counted, often outweigh it."]}, "run_times": {"this_property": ["r²SCAN+rVV10 single point with electric field gradients, 2 runs (16 atoms): 33 s (180 k-points) and 60 s (392 k-points) on 16 vCPUs (AMD EPYC).", "r²SCAN+rVV10 single point (16 atoms, 180 k-points): 54 s on 16 vCPUs (AMD EPYC).", "Together these used 39 vCPU-minutes."]}}